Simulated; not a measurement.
{"fragment": "CHCHCHCH", "formula": "C4H4", "face": "Ru(0001)", "about": "Part of a network of reactions for the thermal atomic layer deposition of Ru on itself. The slab was cut from the crystal at rev-vdW-DF2's lattice (a = 2.711, c = 4.276 Å), and is 6.4 Å thick, with its lowest 50% of atoms held. In rev-vdW-DF2's tests of this slab with Cl, CO and an adatom, a finer k-mesh than the energies' moved an energy of adsorption by up to 0.01 eV (0.5%), a wider cell (where the site was the same) by 0.01 eV (0.6%), and more held layers by 0.07 eV (3.3%), where the percentages are of those energies' mean size.", "method": "Plane-wave PAW DFT. rev-vdW-DF2 made the structures and vibrations, from starts that learned potentials proposed, and r²SCAN+rVV10, optB88-vdW and RPBE are single points on those structures. optB88-vdW is close kin to rev-vdW-DF2, so their agreement shows little, and RPBE has no dispersion, so it binds large fragments too weakly. A star marks what is adsorbed. Each fragment is alone in its cell on a clean face, where a film that grows is crowded and rough. Energies are electronic, with no zero-point energy unless they say so. The slab is Ru64, with its lowest 32 atoms held, in a cell of 1.02 nm² by 22.5 Å, with a dipole correction. Its k-mesh is 2×2 shifted for structures and 3×3 shifted for energies, which are extrapolated from a Gaussian smearing of 0.2 eV. Each energy had a search for lower electronic states. rev-vdW-DF2's also tested for a magnet, and the other methods have spin only where it found one. Free molecules and solids were relaxed in rev-vdW-DF2 too, in cells and meshes of their own, and each method has one cutoff for them and the slab. Atoms count as bonded within 1.22 times the sum of their covalent radii plus 0.1 Å, and hollows of different stacking aren't told apart. Wavenumbers are with the slab held still, so by the reduced mass the stretch of a bond to one of its atoms is too low, by up to about half where that atom is much the lighter.", "search": "The learned potential PET-MAD relaxed 112 starts, which were made by docking it at random sites. It then tried 64 changes to the lowest. Another learned potential relaxed 144 more starts. DFT relaxed 2 of the proposed structures.", "known_errors": ["Against 9 binding energies of H, O and small molecules on Ru, Rh and Ir, derived from measurements, the mean absolute error was 0.33 eV (29% of the mean size) in rev-vdW-DF2, 0.49 (43%) in r²SCAN+rVV10, 0.33 (29%) in optB88-vdW and 0.29 (25%) in RPBE. In rev-vdW-DF2, all of them were too strong. RPBE's error is mostly that of NH₃ and two alkanes, which it binds too weakly or not at all. In rev-vdW-DF2, 7 differences between them of over 0.2 eV (0.61 on average) were 25% off, and 100% had the right sign. So rev-vdW-DF2 missed our pass mark (0.2 eV and 25%, with differences under 50% off and 85% right in sign). Trends between faces are barely tested. No measured case had a halogen, a precursor or a large ligand, or was on Mo or a compound.", "A random 75 early fragments were searched again, about three times as hard and from another seed. In rev-vdW-DF2 that found a state over 0.1 eV lower (3% of a mean formation energy) in 6 of them, by at most 0.8 eV. The larger ones among them had had about 50 to 65 starts on PET-MAD, where later ones have 112."], "first_starts_that_became_something_else_on_PET-MAD": {"CHCHCCH* + H*": 5, "cyclo[CHCHCHCH]*": 4}, "formation_energy_eV": {"reaction": "4 CH4(g) → CHCHCHCH* + 6 H2(g)", "rev-vdW-DF2": 2.75, "r²SCAN+rVV10": 3.04, "optB88-vdW": 2.99, "RPBE": 4.43, "range": "1.68 eV, 51% of their mean size (0.29 eV without RPBE)", "signs": "agree"}, "in_rev-vdW-DF2": {"bonded": "C to 3 Ru (×2); H to 1 Ru (×2); C to 1 Ru (×2)", "bonds_to_the_slab_Å": {"C1–Ru(s)": [2.06, 2.14, 2.17], "H2–Ru(s)": [2.0], "C3–Ru(s)": [2.28], "C5–Ru(s)": [2.28], "C7–Ru(s)": [2.06, 2.14, 2.17], "H8–Ru(s)": [2.0]}, "own_bonds_Å": {"C1–H2": 1.15, "C1–C3": 1.44, "C3–H4": 1.09, "C3–C5": 1.46, "C5–H6": 1.09, "C5–C7": 1.44, "C7–H8": 1.15}, "bader_charge_e": -0.81, "bader_charges_e": {"C1": -0.42, "H2": 0.03, "C3": -0.07, "H4": 0.06, "C5": -0.07, "H6": 0.06, "C7": -0.42, "H8": 0.03}, "work_function_eV": {"clean": 5.3, "with_it": 4.65}, "d_band_centre_of_the_bonded_atoms_when_clean_eV": -1.46, "largest_move_of_a_slab_atom_Å": 0.15, "wavenumbers_cm-1": "177 224 314 351 422 440 496 498 637 669 723 768 834 939 1038 1068 1151 1156 1324 1326 2429 2432 3043 3056", "poses_and_their_eV_above_it_on_the_structures_mesh": [["C to 3 Ru (×2); H to 1 Ru (×2); C to 1 Ru (×2)", 0.0], ["C to 3 Ru (×2); C to 1 Ru (×2)", 0.2]], "structure_Å": "C1 0.00 0.00 1.47; H2 -0.87 -0.59 1.95; C3 1.25 -0.04 2.19; H4 1.48 -0.81 2.94; C5 1.98 1.22 2.19; H6 2.75 1.41 2.94; C7 1.32 2.28 1.47; H8 1.40 3.33 1.95; Ru(s) 1.37 -0.84 0.06; Ru(s) -0.09 1.57 0.14; Ru(s) -1.40 -0.83 0.04; Ru(s) 2.73 1.52 0.06; Ru(s) 1.34 3.91 0.04"}, "run_times": ["a search for a fragment's poses with the learned potential PET-MAD (72 atoms): 506 s on 16 vCPUs (AMD EPYC).", "relaxations with a learned potential, and not DFT (72 atoms): 26 s on one shared H100.", "rev-vdW-DF2 relaxation of a slab, 3 runs (64 to 72 atoms): 29 to 106 s each on 16 vCPUs (AMD EPYC).", "rev-vdW-DF2 single point on a slab, with a search for lower electronic states, 3 runs (64 to 72 atoms): 16 to 358 s each on 16 vCPUs (AMD EPYC).", "r²SCAN+rVV10 single point on a slab, with a search for lower electronic states, 2 runs (64 to 72 atoms): 130 to 190 s each on 16 vCPUs (AMD EPYC).", "optB88-vdW single point on a slab, with a search for lower electronic states, 2 runs (64 to 72 atoms): 32 to 43 s each on 16 vCPUs (AMD EPYC).", "RPBE single point on a slab, with a search for lower electronic states, 2 runs (64 to 72 atoms): 24 to 50 s each on 16 vCPUs (AMD EPYC).", "rev-vdW-DF2 force constants of an adsorbate by finite differences in the DFT code, 2 runs (72 atoms): 341 to 435 s each on 16 vCPUs (AMD EPYC)."]}